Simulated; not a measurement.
{"formula": "MnAl2Se2S2", "space_group": "C2", "property": "magnetocrystalline anisotropy and orbital moments", "method": {"name": "r²SCAN with spin–orbit coupling, in the projected form, by second variation", "program": "dft", "known_error": "On insulators with first-row d³ or high-spin d⁵ ions in our tests, it missed the measured anisotropy by up to 0.35 meV per magnetic atom. On eight of those in the DFT code, second variation missed by up to 0.13 meV, which was half of that crystal's measured value, and gave the wrong sign for one with a tiny anisotropy. r²SCAN has no unique form for spins that can tilt. On 60 random magnets with small cells, in the DFT code but with older PAW data and coarser k-meshes, the spin–orbit part in its multicollinear form, which we trust less, differed from the projected form's by a median of 21%, and had the other sign for 6. In the projected form, second variation came within 10% of self-consistent runs for 56 of the 58 of those that had both."}, "notes": ["These values belong to the calculated collinear order, which may well not be the real one, and another order would have others.", "In the calculated order, spins are parallel out to 5.54 Å, and opposed in all of the Mn–Mn pairs at 5.65 Å and in half at 6.55 Å. The real crystal's pattern can be another.", "The anisotropy is for 0 K, and includes the dipolar energy. We haven't tested the orbital moments against measurements.", "The remaining notes are on the crystal's structure and ground state.", "r²SCAN can choose the wrong magnetic order, or give one to a crystal that really has none."], "caution": "Some of these results are doubtful; see the notes after them.", "structure": {"cell": {"a": 7.838, "b": 10.487, "c": 5.538, "beta": 133.85}, "sites": [["Mn", "2a", 0, 0, 0], ["Al", "2a", 0, 0.5057, 0], ["Al", "2b", 0, 0.2635, 0.5], ["Se", "4c", 0.2343, 0.6416, 0.4818], ["S", "4c", 0.2249, 0.3796, 0.9786]], "relaxed_in": "r²SCAN", "starting_structure": "a calculated one from the Open Quantum Materials Database"}, "values": {"anisotropy_constant_MJ_per_m3": 0.022, "anisotropy_energy_meV_per_magnetic_atom": 0.022, "easy_axis": "[1 0.58 0.23]", "hard_axis": "[0.47 −0.04 1]", "direction_is_clear_of_the_known_error": false, "orbital_moments_μB": {"spins along [1 0.58 0.23]": {"Mn": 0.009}, "spins along [1 −0.92 −0.20]": {"Mn": 0.009}}}, "ground_state": {"method": "r²SCAN", "program": "dft", "energy_above_hull_meV_per_atom": 5, "magnetic_order": "antiferromagnetic"}, "notes_on_the_results": {"notes": ["Spin–orbit coupling is added to the collinear state by second variation. In r²SCAN the spin moments within atomic spheres are Mn ±4.24 μB. Without spin–orbit coupling, and on a rough k-mesh, the gap is about 2.7 eV.", "The easiest direction comes out as [1 0.58 0.23]. Spins along [1 −0.92 −0.20] cost 0.0225 meV per magnetic atom more, and along [0.47 −0.04 1], the hardest, 0.1057. The barrier between the first two is K = 0.0219 MJ/m³. K is less than semilocal functionals usually miss by in an insulator, so which direction is easier isn't settled. The order has less symmetry than the crystal, and this is for the domain whose spins are reversed by the shortest step along [1 −1 0] and kept by that along [110].", "In meV per magnetic atom, the energy along [1 −0.92 −0.20] less that along [1 0.58 0.23] is made of +0.0057 from spin–orbit coupling in second variation and +0.0168 from the dipolar fields between the atoms (without a sample's shape). Half the change in each element's spin–orbit energy is Mn +0.0034, Al +0.0001, Se +0.0049, S −0.0027. That splits what two elements cause together equally between them, and would add up to the first part if second order were exact.", "Orbital moments are means over a site's atoms, projected on orthogonalised (Löwdin) atomic orbitals, in second variation, and positive where parallel to the atom's spin.", "The dipolar part is summed over the spin density of the run without spin–orbit coupling. It leaves out each atom's field on itself, taking an atom to be all the points that lie nearest to it. With touching spheres as the atoms, it would be +0.0161 meV per magnetic atom, in place of +0.0168.", "In its projected form, r²SCAN sees the spin density only along the direction that is being tested, so a tilt of the spins away from that direction has no exchange field.", "The finest k-mesh has 256 points, with a smearing of 0.05 eV. The directions are compared by their free energies at that smearing. The PAW data and the cutoff, of 528 eV, are the defaults of the DFT code.", "The remaining notes are on the crystal's structure and ground state.", "Without a U, the gap in r²SCAN of a compound with moments on an open d shell can be several times too narrow."]}, "run_times": {"this_property": ["r²SCAN single point (14 atoms, 32 k-points, spin-polarised): 35 s on 4 vCPUs (Intel Xeon).", "NumPy and SciPy, dipolar sum over the spin density: 11 s on 4 vCPUs (Intel Xeon).", "r²SCAN single point with force-theorem magnetic anisotropy, continued from the converged state, 2 runs (14 atoms, 32 k-points, spin-polarised): 94 s and 6.8 min (256-point k-mesh for the non-self-consistent bands) on 4 vCPUs (Intel Xeon).", "Together these used 37 vCPU-minutes."]}}